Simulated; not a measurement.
{"formula": "Ba8Sn4S15", "space_group": "Pca2_1", "property": "relaxed structure and ground state", "method": {"name": "PBE+D3", "program": "dft", "in_general": "The crystal is relaxed with density functional theory in a plane-wave PAW code, using PBE+D3, with spin. That is PBE, a GGA functional, with the D3(BJ) correction for dispersion forces. DFT starts from a learned potential's guess (PET-MAD or PET-OMat) where that lies near the starting structure, and from the starting structure too where the guess goes far. A few collinear magnetic orders are tried wherever a moment survives, and the relaxation keeps the starting symmetry unless such an order lowers it. All this is at 0 K, for perfectly ordered crystals, without zero-point energy, spin–orbit coupling or a Hubbard U."}, "values": {"volume_Å3_per_atom": 28.35, "density_g_per_cm3": 4.46, "formation_energy_eV_per_atom": -1.564, "band_gap_eV": 1.95, "least_direct_gap_eV": 1.98, "magnetic_order": "none"}, "structure": {"cell": {"a": 28.593, "b": 8.457, "c": 25.321}, "sites": [["Ba", "4a", 0.012, 0.155, 0], ["Ba", "4a", 0.0199, 0.5523, 0.1416], ["Ba", "4a", 0.0212, 0.0651, 0.312], ["Ba", "4a", 0.0232, 0.353, 0.4633], ["Ba", "4a", 0.1063, 0.7462, 0.3748], ["Ba", "4a", 0.1182, 0.7986, 0.721], ["Ba", "4a", 0.1241, 0.4165, 0.9077], ["Ba", "4a", 0.1273, 0.2954, 0.7211], ["Ba", "4a", 0.132, 0.9074, 0.194], ["Ba", "4a", 0.1312, 0.9439, 0.5396], ["Ba", "4a", 0.1381, 0.3952, 0.2542], ["Ba", "4a", 0.1388, 0.7506, 0.0365], ["Ba", "4a", 0.2226, 0.5627, 0.4544], ["Ba", "4a", 0.2251, 0.0802, 0.9896], ["Ba", "4a", 0.2423, 0.4445, 0.1232], ["Ba", "4a", 0.2475, 0.9499, 0.3218], ["Sn", "4a", 0.0034, 0.058, 0.1525], ["Sn", "4a", 0.0058, 0.5631, 0.3054], ["Sn", "4a", 0.119, 0.3193, 0.0728], ["Sn", "4a", 0.1214, 0.9085, 0.8893], ["Sn", "4a", 0.1255, 0.4282, 0.5623], ["Sn", "4a", 0.1443, 0.1718, 0.4027], ["Sn", "4a", 0.2368, 0.434, 0.8089], ["Sn", "4a", 0.2427, 0.9198, 0.6376], ["S", "4a", 0.0206, 0.2626, 0.8745], ["S", "4a", 0.042, 0.0654, 0.7204], ["S", "4a", 0.0441, 0.7624, 0.6029], ["S", "4a", 0.0444, 0.5374, 0.7388], ["S", "4a", 0.0498, 0.8945, 0.0943], ["S", "4a", 0.0561, 0.7352, 0.8778], ["S", "4a", 0.059, 0.4904, 0.0169], ["S", "4a", 0.0616, 0.2087, 0.1997], ["S", "4a", 0.063, 0.3941, 0.3487], ["S", "4a", 0.0617, 0.254, 0.5783], ["S", "4a", 0.065, 0.029, 0.437], ["S", "4a", 0.0648, 0.7107, 0.2565], ["S", "4a", 0.1053, 0.6039, 0.4892], ["S", "4a", 0.1134, 0.0754, 0.9672], ["S", "4a", 0.1348, 0.5495, 0.1402], ["S", "4a", 0.1376, 0.0494, 0.3085], ["S", "4a", 0.1442, 0.0489, 0.8115], ["S", "4a", 0.1548, 0.5572, 0.6395], ["S", "4a", 0.1619, 0.5545, 0.7997], ["S", "4a", 0.1682, 0.0434, 0.6486], ["S", "4a", 0.1851, 0.4227, 0.0139], ["S", "4a", 0.1888, 0.7651, 0.9221], ["S", "4a", 0.1894, 0.9252, 0.4321], ["S", "4a", 0.1912, 0.2808, 0.5278], ["S", "4a", 0.1921, 0.091, 0.1124], ["S", "4a", 0.1986, 0.6079, 0.3306], ["S", "4a", 0.2338, 0.2767, 0.8885], ["S", "4a", 0.236, 0.7586, 0.211], ["S", "4a", 0.2422, 0.7706, 0.5554], ["S", "4a", 0.2447, 0.2636, 0.2364]], "relaxed_in": "PBE+D3", "starting_structure": "a measured one from the Crystallography Open Database", "before_relaxation": {"space_group": "Pca2_1", "cell": {"a": 28.715, "b": 8.508, "c": 25.367}, "sites": [["Ba", "4a", 0.0126, 0.155, 0], ["Ba", "4a", 0.0182, 0.5545, 0.1428], ["Ba", "4a", 0.0201, 0.0617, 0.3128], ["Ba", "4a", 0.0239, 0.3533, 0.4631], ["Ba", "4a", 0.1069, 0.7438, 0.3759], ["Ba", "4a", 0.1172, 0.7947, 0.7213], ["Ba", "4a", 0.1237, 0.4208, 0.9069], ["Ba", "4a", 0.1281, 0.292, 0.7212], ["Ba", "4a", 0.1313, 0.9082, 0.1941], ["Ba", "4a", 0.1314, 0.9448, 0.5412], ["Ba", "4a", 0.1374, 0.394, 0.2546], ["Ba", "4a", 0.1377, 0.7536, 0.0368], ["Ba", "4a", 0.2237, 0.5648, 0.4554], ["Ba", "4a", 0.225, 0.084, 0.9904], ["Ba", "4a", 0.242, 0.4481, 0.1246], ["Ba", "4a", 0.248, 0.9487, 0.3218], ["Sn", "4a", 0.0038, 0.0591, 0.1528], ["Sn", "4a", 0.0069, 0.5638, 0.306], ["Sn", "4a", 0.1179, 0.3267, 0.0725], ["Sn", "4a", 0.122, 0.9118, 0.8902], ["Sn", "4a", 0.1266, 0.4293, 0.5622], ["Sn", "4a", 0.1437, 0.1656, 0.403], ["Sn", "4a", 0.2374, 0.4333, 0.8101], ["Sn", "4a", 0.2435, 0.9207, 0.6379], ["S", "4a", 0.019, 0.2703, 0.8754], ["S", "4a", 0.0418, 0.0651, 0.7185], ["S", "4a", 0.0433, 0.7652, 0.6038], ["S", "4a", 0.0449, 0.5318, 0.7425], ["S", "4a", 0.049, 0.8962, 0.0959], ["S", "4a", 0.0572, 0.7427, 0.8804], ["S", "4a", 0.0585, 0.493, 0.0175], ["S", "4a", 0.0601, 0.207, 0.201], ["S", "4a", 0.0618, 0.3917, 0.348], ["S", "4a", 0.0639, 0.257, 0.5784], ["S", "4a", 0.0655, 0.0273, 0.4373], ["S", "4a", 0.0646, 0.71, 0.2578], ["S", "4a", 0.1063, 0.6027, 0.4906], ["S", "4a", 0.114, 0.0793, 0.9661], ["S", "4a", 0.1334, 0.5503, 0.1401], ["S", "4a", 0.1372, 0.0476, 0.3097], ["S", "4a", 0.143, 0.0451, 0.8121], ["S", "4a", 0.154, 0.5554, 0.6393], ["S", "4a", 0.1642, 0.5537, 0.7987], ["S", "4a", 0.1698, 0.037, 0.6505], ["S", "4a", 0.1839, 0.4257, 0.015], ["S", "4a", 0.1883, 0.7699, 0.9224], ["S", "4a", 0.1893, 0.9266, 0.4327], ["S", "4a", 0.1919, 0.2851, 0.5299], ["S", "4a", 0.1932, 0.0919, 0.1142], ["S", "4a", 0.199, 0.6047, 0.3312], ["S", "4a", 0.2326, 0.2789, 0.8884], ["S", "4a", 0.235, 0.7611, 0.2101], ["S", "4a", 0.2425, 0.7746, 0.5566], ["S", "4a", 0.2443, 0.267, 0.2382]]}}, "measured": ["The calculation began from the structure of COD 4001863 (Luo et al., Chemistry of Materials, 2014, doi:10.1021/cm403369m)."], "notes_on_the_results": {"notes": ["Relaxed Ba₈Sn₄S₁₅: space group Pca2_1, 216 atoms in the primitive cell, 28.35 Å³ per atom, 4.46 g/cm³", "Neighbours: Ba1 has 7 S (6 at 3.09 to 3.42 and 1 at 3.93 Å) and 1 Sn at 3.83 Å [1 more S at 4.51 Å]. Ba2 and Ba3 have 8 S at 3.14 to 3.54 Å. Ba4 has 6 S at 3.02 to 3.23 Å [distorted BaS₆ trigonal prism]. Ba5 and Ba13 have 8 S at 3.10 to 3.63 Å. Ba6 has 7 S (6 at 3.09 to 3.21 and 1 at 3.68 Å) [1 more S at 4.19 Å]. Ba7 has 9 S (8 at 3.16 to 3.50 and 1 at 3.99 Å). Ba8 has 8 S (6 at 3.05 to 3.16 and 2 at 3.69 to 4.09 Å) and 1 Sn at 4.01 Å. Ba9 and Ba11 have 7 S at 2.99 to 3.45 Å. Ba10, Ba12, Ba15 and Ba16 have 8 S at 3.07 to 3.78 Å [more S from 4.19 Å]. Ba14 has 8 S at 3.06 to 3.33 Å. Sn1, Sn2, Sn4, Sn5, Sn7 and Sn8 have 4 S at 2.37 to 2.44 Å [SnS₄, with angles of 94 to 123°]. Sn3 has 4 S (3 at 2.56 to 2.65 and 1 at 3.02 Å) [SnS₄, all to one side, with angles of 84 to 167°; 1 more S at 3.38 Å]. Sn6 has 4 S (3 at 2.56 to 2.71 and 1 at 3.29 Å) [SnS₃ trigonal pyramid; 2 more S at 3.56 to 3.62 Å]. S1, S3, S5, S8, S14, S24, S27 and S30 have 1 Sn at 2.39 to 2.44 Å and 4 Ba at 3.03 to 3.69 Å. S2, S4, S6, S18, S19, S20 and S28 have 1 Sn at 2.37 to 2.39 Å and 3 Ba at 3.05 to 3.47 Å. S7, S11, S12, S15, S16, S21, S22, S23 and S29 have 1 Sn at 2.43 to 2.71 Å and 5 Ba at 2.99 to 3.54 Å. S9 has 2 Sn at 2.43 and 3.29 Å and 4 Ba at 3.14 to 3.29 Å. S10 and S17 have 1 Sn at 2.38 to 2.39 Å and 4 Ba (3 at 3.13 to 3.43 and 1 at 3.99 to 4.09 Å). S13 has 1 Sn at 2.44 Å and 5 Ba (4 at 3.14 to 3.48 and 1 at 3.93 Å). S25 has 2 Sn at 2.44 and 3.02 Å and 4 Ba (3 at 3.10 to 3.33 and 1 at 3.78 Å). S26 has 1 Sn at 2.43 Å and 4 Ba at 3.10 to 3.23 Å. The shortest Ba–Sn distance is 3.71 Å and Ba–Ba 3.91 Å.", "Formation energy: −1.564 eV per atom, from bcc Ba (space group Im-3m), white Sn (space group I4_1/amd; PBE+D3 puts this form 49 meV per atom lower than grey Sn) and orthorhombic S₈ (space group Fddd).", "Magnetism: no moments survive from a start with parallel spins.", "Band gap (PBE+D3): 1.95 eV, indirect, from a point near k = (0, 0.4, 0) to Γ. At their nearest, the two edges' k-points lie 0.29 Å⁻¹ apart. The least direct gap is 1.98 eV, at a point near k = (0, 0.17, 0). Here k is in the reciprocal axes of the conventional cell."]}, "run_times": {"this_calculation": ["The learned potential PET-MAD, first guess at the structure, which DFT may not use (216 atoms): 28 s on 4 vCPUs (Intel Xeon).", "PBE+D3 single point, 2 runs (216 atoms): 4.8 min (3 k-points, spin-polarised) and 9.0 min (8 k-points) on 16 vCPUs (Intel Xeon).", "PBE+D3 relaxation (216 atoms, 3 k-points, 8 steps): 13 min on 16 vCPUs (Intel Xeon).", "PBE+D3 single point with band energies, 2 runs (216 atoms, 3 k-points, bands at 16 k-points): 16 to 19 min each on 16 vCPUs (Intel Xeon).", "s-dftd3, D3 dispersion energies at several volumes (216 atoms): 2 s on 4 vCPUs (AMD EPYC).", "Together these used 16 vCPU-hours."]}}